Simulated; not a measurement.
{"formula": "Tl3ScPu2S6", "space_group": "C2/m", "property": "effective masses", "method": {"name": "r²SCAN+rVV10 without spin–orbit coupling or phonons, as the bare bands' conductivity masses, averaged over each edge's carriers at 300 K", "program": "The DFT code and BoltzTraP2 26.3.1"}, "notes": ["A carrier's mass is the harmonic mean over directions.", "The distance to the next band is the least at one k-point, among the states within 0.1 eV of the edge.", "The moments are held in their order, which a real crystal may have lost at 300 K. Another order, even of nearly the same energy, can halve or double a heavy mass.", "Values are capped at 50 mₑ. A heavier mass is only rough, and the interpolation's noise can make it far too light.", "The magnetic cell is 4 times as large as the crystal's primitive cell. That folds the bands, so the next band can be the same one, brought from another wavevector.", "In reality an actinide's 5f bands are much changed by spin–orbit coupling and by correlation, which are left out, so the figures for any edge that is made of them are only a rough guide.", "The remaining notes are on the crystal's structure and ground state.", "A partly filled 5f shell has several states in r²SCAN, and a calculation can end in one that is up to 0.1 eV per atom above the lowest, with another gap and another ranking of the magnetic orders.", "r²SCAN puts the filled 5f levels of plutonium too high and the empty ones too low, so the real gap may be much wider than r²SCAN's.", "With spin–orbit coupling a gap in r²SCAN+rVV10 is usually too narrow, so it needn't be nearer the real one than the gap without.", "r²SCAN+rVV10 can choose the wrong magnetic order, or give one to a crystal that really has none."], "caution": "Some of these results are doubtful; see the notes after them.", "values": {"electron_mass_mₑ": 48, "electron_masses_by_direction_mₑ": {"along b": 28, "at 2° from the normal to the bc plane": "over 50", "at 2° from c": "over 50"}, "electron_density_of_states_mass_mₑ": 14, "effective_density_of_conduction_states_at_300_K_per_cm3": 1.3e+21, "distance_to_the_next_conduction_band_of_its_spin_eV": 0.0, "hole_mass_mₑ": "over 50", "hole_masses_by_direction_mₑ": {"along b": 27, "at 5° from the normal to the ab plane": "over 50", "at 5° from a": "over 50"}, "hole_density_of_states_mass_mₑ": 16, "effective_density_of_valence_states_at_300_K_per_cm3": 1.5e+21, "distance_to_the_next_valence_band_of_its_spin_eV": 0.0}, "structure": {"cell": {"a": 6.937, "b": 11.973, "c": 7.73, "beta": 107.27}, "sites": [["Tl", "2a", 0, 0, 0], ["Tl", "4g", 0, 0.3304, 0], ["Sc", "2d", 0, 0.5, 0.5], ["Pu", "4h", 0, 0.1663, 0.5], ["S", "4i", 0.2516, 0, 0.7011], ["S", "8j", 0.223, 0.3424, 0.6959]], "relaxed_in": "r²SCAN+rVV10", "starting_structure": "a calculated one from the Alexandria database"}, "ground_state": {"method": "r²SCAN+rVV10", "program": "dft", "energy_above_hull_meV_per_atom": 9, "magnetic_order": "antiferromagnetic"}, "notes_on_the_results": {"notes": ["Electrons: 27.8 mₑ along b, 61 at 2° from the normal to the bc plane and 98 at 2° from c, with a harmonic mean of 47.9. Their density-of-states mass, with all bands and valleys, is 14.1 mₑ. At the edge's own wavevector, the next band of its spin lies 0.03 eV higher. Among the states within 0.1 eV of the edge, that vertical distance falls to zero.", "Holes: 27.3 mₑ along b, 290 at 5° from the normal to the ab plane and 300 at 5° from a, with a harmonic mean of 69. Their density-of-states mass, with all bands and valleys, is 15.6 mₑ. At the edge's own wavevector, the next band of its spin lies 0.02 eV lower. Among the states within 0.1 eV of the edge, that vertical distance falls to zero.", "The gap of these bands, 0.83 eV, is well under HSE06's, 2.23, so their edges may be other states than the real ones, or have other shapes.", "The remaining notes are on the crystal's structure and ground state.", "The ground state's moments on plutonium are the spins alone, without the orbital moments that spin–orbit coupling brings. The real moments on plutonium, and their order, may be quite different, or they may vanish.", "In its magnetic order, a distortion shifts atoms by up to 0.02 Å, which is averaged out in the structure that is given.", "The ground state's band edges weren't searched for again with spin–orbit coupling, so its gap with that may be too wide."], "on_the_method": {"known_error": "We have no test on magnets or on bands as narrow as its electrons' and holes', whose masses depend strongly on the functional, and whose real carriers often hop as small polarons."}}, "run_times": {"this_property": ["r²SCAN+rVV10 single point with band energies, 7 runs (48 atoms, 48 k-points, spin-polarised): from 10 min (bands at 15 k-points) to 26 min (bands at 160 k-points) on 16 vCPUs (Intel Xeon), summing to 2.2 h.", "BoltzTraP2, band interpolation and Boltzmann transport (48 atoms, 38 bands, 87 irreducible k-points): 6 s on 4 vCPUs (AMD EPYC).", "Together these used 36 vCPU-hours."]}}